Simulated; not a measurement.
{"formula": "Y3AlN", "space_group": "Pm-3m", "property": "plasma frequency and Fermi velocity", "method": {"name": "r²SCAN", "program": "The DFT code and BoltzTraP2 26.3.1", "known_error": "In our tests on 28 metals, its plasma frequencies missed the measured ones by 13% in the median and were mostly too high, most of all in the magnets Fe and FeSn, at 1.7 and 2.6 times the measured."}, "notes": ["BoltzTraP2 interpolated the bands from 85 irreducible k-points. The sums over the Fermi surface are at 300 K, without spin–orbit coupling. The plasma frequency is Drude's, unscreened. All electrons are taken to have one mean free path λ, which isn't calculated. Correlations that make electrons heavier are left out."], "values": {"plasma_frequency_eV": 3.21, "rms_fermi_velocity_1e5_m_per_s": 4.64, "resistivity_times_mean_free_path_1e-16_ohm_m2": 22.4}, "structure": {"cell": {"a": 4.769}, "sites": [["Y", "3c", 0, 0.5, 0.5], ["Al", "1a", 0, 0, 0], ["N", "1b", 0.5, 0.5, 0.5]], "relaxed_in": "r²SCAN", "starting_structure": "a calculated one, made by putting other elements into a structure from the Materials Project or the Crystallography Open Database and relaxing it with the learned potential PET-OMat"}, "ground_state": {"method": "r²SCAN", "program": "dft", "energy_above_hull_meV_per_atom": 0, "magnetic_order": "none"}, "run_times": {"this_property": ["r²SCAN single point with band energies, 3 runs (5 atoms, 500 k-points): from 6 s (bands at 40 k-points) to 10 s (bands at 320 k-points) on 4 vCPUs (AMD EPYC), summing to 24 s.", "BoltzTraP2, band interpolation and Boltzmann transport, 2 runs (5 atoms, 3 bands): 3 s (40 irreducible k-points) and 3 s (85 irreducible k-points) on 4 vCPUs (AMD EPYC).", "Together these used 2.0 vCPU-minutes."]}}